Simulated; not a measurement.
{"film": "Ru", "face": "Ru(0001)", "precursor": "Ru(EtCp)(dmpd)", "co_reactants": ["HI", "H2"], "abbreviations": {"dmpd": "2,4-dimethylpentadienyl, C7H11", "Hdmpd": "2,4-dimethyl-1,3-pentadiene, C7H12", "EtCpH": "1-ethylcyclopentadiene, C7H10", "EtCp": "ethylcyclopentadienyl, C7H9"}, "about": "A calculated cycle of thermal atomic layer deposition (ALD), in growth on one face of the film itself, so it says nothing of nucleation on another material. Its values are calculated, and use a measurement only where they say so. The precursor and the process may never have been tried, and volatility wasn't calculated. * marks an adsorbed species, (g) a gas and (s) a solid. Formulas show which atoms are joined, and no multiple bonds.", "caveat": "In rev-vdW-DF2's tests of this slab with Cl, CO and an adatom, a finer k-mesh than the energies' moved an energy of adsorption by up to 0.01 eV (0.5%), a wider cell (where the site was the same) by 0.01 eV (0.6%), and more held layers by 0.07 eV (3.3%), where the percentages are of those energies' mean size.", "series": ["Thermal ALD on Ru(0001) with HI and then H2, in which the metal's precursor changes", "Thermal ALD on Ru(0001) from Ru(EtCp)(dmpd), in which the co-reactant changes", "Thermal ALD from Ru(EtCp)(dmpd) and HI and then H2, in which the film or its face changes"], "conditions": "Ru(EtCp)(dmpd) at 10 Pa for 2 s, then HI at 100 Pa for 10 s, then H2 at 100 Pa for 10 s, each followed by 5 s in vacuum.", "method": {"slab": "The slab was cut from the crystal at rev-vdW-DF2's lattice (a = 2.711, c = 4.276 Å), and is 6.4 Å thick, with its lowest 50% of atoms held.", "dft": "Plane-wave PAW DFT in our DFT code. Each adsorbed fragment and each step was calculated alone on a slab about 11 to 14 Å wide. Learned potentials proposed poses and paths, and rev-vdW-DF2 gave the structures and the adsorbates' harmonic vibrations. r²SCAN+rVV10, optB88-vdW and RPBE are single points on those. optB88-vdW is close kin to rev-vdW-DF2, so their agreement shows little. RPBE has no dispersion, and can leave a molecule unbound on those structures, which acts as a false barrier to its landing, so its kinetics means little for bulky precursors.", "network": "The steps were listed by rule: the loss of each ligand, the scissions of small fragments, chosen transfers of H and of ligands, and the ways to volatile products. A step outside that list may be faster. A metal complex or silane that any of our cycles doses is taken only in the pose in which it lands, even where a step makes it on the face. Some have a form that is lower by 0.2 to about 2 eV, so such a step can be far too slow. A larger ligand breaks down only by the one or two routes that a rough search with the learned potential PET-MAD found easiest, and takes H in one order. That choice matters: for one Ru precursor, adding other cycles' carbon fragments cut the growth 7 to 600 times, and the precursor's own deposition thousands of times.", "rates": "Harmonic transition-state theory, on the adsorbates' own modes less a saddle's lowest, with those under 50 cm⁻¹ raised to that, and ideal gases with their full entropy. There's no tunnelling, and equivalent paths count once. Diffusion and a molecule's landing in its adsorbed state are assumed to have no barrier. An atom joins or leaves a solid, with no barrier, as a bare adatom. On a flat face a lone one usually lies well above the solid, so the last ligand may leave more easily at a real step or island. A metal atom can also do so with one of the face's O, as at a kink, and in a further run with one halogen. Either can give etching, which may or may not be real. Where DFT's layers of a compound film's own elements, or of Al or Zn, gather into islands, atoms also pass straight between those and the solids, which can speed etching as well as growth, though a step's values are a lone adatom's. Other atoms first have to leave theirs.", "simulation": "Our own mean-field rate equations, with 15 sites a nm² and nothing fitted to measurements, ran from the clean face for up to 100 cycles. Residues can go on building up for thousands, so even a growth that isn't marked as still changing may later fall, or stop. By-products never return, one with a metal, Si or B but no C or H leaves no faster than its vapour pressure in that functional allows (where it isn't also a reactant, and the calculated solids and 100 Pa of O2 can make it up; RPBE's is often many powers of ten above the others', and can give false etching), and the face keeps its structure. In a cycle, residues stay on top and block the face, and a solid that their chemical potentials favour is only noted. The precursor was also run by itself, on the steps that all its cycles on this face share, and once more with its metal's carbides, nitrides, oxides and phosphides free to grow and one atomic layer of the film within reach. Any carbon of its own can also become graphite, with no barrier, in a third such run, and in no other. In those three its own O, and its N except on a nitride, are crowded as its other fragments are. No other solid has a surface of its own, so the model can miss the growth of an oxide that ends a real window. The cycles ended sooner only where they repeated exactly, or were very slow to integrate. Any others are marked as still changing if their deposit varied by over 5% plus 0.005 atoms a nm² in the last 30, unless they swing. A swing's mean can depend on the time steps. Bare foreign adatoms that are under 1e-20 a site name no solid, unless the face also holds islands of them, or bare carbon chains.", "crowding": "A fragment's binding weakens as in DFT's layers of it, or of one with the same two or more atoms other than H, and steeply beyond the densest, which a small cell can make too sharp for a large ligand. Any other, and NH3, is raised by the layer's spreading pressure times its van der Waals footprint, and if it's volatile by at most its binding. Any attraction in DFT's layers is left out, unless single atoms gather into islands. A gas with a calculated vapour pressure counts as volatile above 1e-4 Pa, a sharp switch that can itself start or stop the growth. Only this cycle's own layers lend their curves, so another cycle on this face may crowd the same fragment differently. A molecule that may lie on top of the layer takes almost no room, so one that evaporates slowly can pile up past a layer. A metal complex's saddle is raised as its reactants are, and any other by the mean of its two sides. There are no hydrogen bonds between unlike species, so NH3 and H2O are hindered too much. In 5678 of our rev-vdW-DF2 calculations of a fragment or a saddle in a layer of another, made after this rule was chosen, the mean rise was 0.52 eV, and 0.80 eV by this rule, whose mean error was 0.50 eV (77% of the rises' mean size). 40% of those layers were of O, CO, Cl or F, and 75% on pure metals. A full layer can jam, since a step's products need their whole size in it, which can give a false lack of growth. Growth can be very sensitive to those sizes: making one residue 7% smaller cut one cycle's a hundredfold, and giving fragments that differ only in H their own sizes, in place of one, moved some onsets by over 200 K, in several functionals alike. The model also assumes that H crowds only H, that bare metal atoms crowd only each other, that a co-reactant's own O, N, halogen, Si, B, Al or Zn species crowd only each other (but for O beside a halide or oxide precursor), and that all the rest crowd each other. In DFT's layers those groups do crowd each other. The assumption stands in for a real layer's defects and for reactions on top of it, so the groups' amounts can add up to more than a real face holds. One further run has a single group. Where a layer was calculated in two cells, and its lone fragment binds more strongly in the wider one than in the narrower, that gain is left out, as is any smaller repulsion."}, "checks_against_measurements": ["This model missed our pass mark against published processes (70% of each outcome right, and temperatures within 50 K, better than guessing their median and 75% in order). So did an earlier version, whose cases guided its changes. It ran at its own doses, on flat faces, and is fitted to no case, but wasn't built blind to any. Growth counted, self-limited or not, at any temperature that the paper tried, unless one foreign solid stayed favoured. The figures are rev-vdW-DF2's. Its new cases are too few for a pass. Of 6 processes that grew the metal, it grew it in 3, but all of those are just old cases with one more dose. In 6 that grew an oxide or a nitride, it grew no metal, but nothing else either. For 7 precursors, its temperatures of decomposition were a mean 219 K from the published ones (42% of the absolute temperature; +162 K with its sign), or 120 K (23%; +40 K) if their carbon can become graphite, against 85 K for guessing their median. Many of the published ones are only upper bounds, and one is disputed. On the old cases, which are no test of the changes, it grew the metal in 19 of the 24 that did (RPBE in 4, and rev-vdW-DF2 in 2 if every adsorbate crowds every other), and wrongly in 3 of the 11 that didn't. It was off by 78 K (16%; +58 K) in 18 lowest reported temperatures of growth, against 47 K for guessing, and by 267 K (50%; +255 K) in 8 of decomposition, or 126 K (24%; +37 K) with graphite, against 86 K. Temperatures outside 50 to 650 °C count as those ends, and without graphite 9 of the 15 precursors didn't decompose below 650 °C. Most of the processes that grew the metal burn the ligands of Ru, Rh or Ir, and none confirms the model's growth from a chloride, or of a silicide or an aluminide.", "Against the tabulated enthalpies of 26 whole reactions of 12 precursors (halides, carbonyls and RuO₄), for each molecule of precursor, the mean absolute error was 1.57 eV (47% of the mean size) in rev-vdW-DF2, 1.59 (47%) in r²SCAN+rVV10, 1.94 (57%) in optB88-vdW and 1.76 (52%) in RPBE. Every one was too far uphill in every method, so the methods' spread doesn't show this error. VASP repeated three of them in all but RPBE, and was a further 0.05 to 0.36 eV uphill (2% to 13% of the error). In rev-vdW-DF2, 93 differences between them of over 0.3 eV (5.1 on average) were 15% off, and 95% had the right sign. So rev-vdW-DF2 missed our pass mark (0.5 eV and 15%). For 3 that burn two precursors' ligands, the mean absolute error was 5.53 eV (8.9% of the mean size) in rev-vdW-DF2, 4.46 (7.1%) in r²SCAN+rVV10, 5.67 (9.1%) in optB88-vdW and 4.88 (7.8%) in RPBE. So rev-vdW-DF2 missed our pass mark (the same).", "Against 15 barriers of small molecules on Ru, Rh, Ir and NiAl, derived from measurements (three are those of functionals that match molecular beams, one of them RPBE), the mean absolute error was 0.41 eV (46% of the mean size) in rev-vdW-DF2, 0.50 (55%) in r²SCAN+rVV10, 0.35 (39%) in optB88-vdW and 0.16 (18%) in RPBE. On average rev-vdW-DF2 put the 7 from the gas 0.56 eV (77%) too low, the 5 splittings on the surface 0.29 eV (31%) too low and the 3 recombinations 0.28 eV (22%) too high. In rev-vdW-DF2, 29 differences between them of over 0.2 eV (0.87 on average) were 58% off, and 86% had the right sign. So rev-vdW-DF2 missed our pass mark (0.2 eV and 25%, with differences under 50% off and 85% right in sign). RPBE met it. Trends between faces are barely tested. No measured case had a halogen, a precursor or a large ligand, or was on Mo or a silicide.", "Against 9 binding energies of H, O and small molecules on Ru, Rh and Ir, derived from measurements, the mean absolute error was 0.33 eV (29% of the mean size) in rev-vdW-DF2, 0.49 (43%) in r²SCAN+rVV10, 0.33 (29%) in optB88-vdW and 0.29 (25%) in RPBE. In rev-vdW-DF2, all of them were too strong. RPBE's error is mostly that of NH₃ and two alkanes, which it binds too weakly or not at all. In rev-vdW-DF2, 7 differences between them of over 0.2 eV (0.61 on average) were 25% off, and 100% had the right sign. So rev-vdW-DF2 missed our pass mark (0.2 eV and 25%, with differences under 50% off and 85% right in sign). Trends between faces are barely tested. No measured case had a halogen, a precursor or a large ligand, or was on Mo or a compound."], "this_network": {"fragments": 85, "steps": {"with a saddle": 100, "with an estimated top": 4, "dropped, since a fragment of theirs falls apart by itself": 1}, "layers": 9}, "how_steps_are_given": "Each functional's list is the reaction energy and the barrier (electronic, in eV), and log10 of the rate constant per second at 200, 300 and 400 °C. All are for the bare face, and count from reactants that lie apart, so crowding changes them. A rate is the constant times each reactant's coverage, and a landing's is for one site at its dose's pressure. The bonds and the prefactor are rev-vdW-DF2's, and the prefactor goes with the electronic barrier at 300 °C. The lists of fastest steps rank only scissions, chosen transfers and desorption, and not additions or most other reverse steps, which may be faster.", "cycle": {"simulation": "rev-vdW-DF2's at 425 °C", "outcome": "self-limited growth, with solid C favoured", "its last cycle's balance for each Ru atom, to two figures, without traces but with side reactions, which an endless supply of gas can make huge": "Ru(EtCp)(dmpd)(g) + 1000 HI(g) → Ru(s) + 0.052 CH3CCH(g) + 2.4 C2H4(g) + 2.4 C2H2(g) + 500 H2(g) + 510 I2(g) + 4 CH4(g) + 10 I(g)", "doubt": "For its gases to leave at 425 °C, the model's crowding has to weaken their binding: I2's by at least 2.8 eV and I's by at least 1.6 eV. On a real face they may stay, or react in another way.", "route": "One closed route along that cycle's net flows, for one unit of Ru. Others run beside it, so its net reaction needn't be the balance. On balance this route takes up no HI.", "net": {"reaction": "Ru(EtCp)(dmpd)(g) + 22/3 H2(g) → Ru(s) + 16/3 C2H4(g) + 10/3 CH4(g)", "electronic energy, and free energy at 200, 300 and 400 °C with each gas at 1 bar, in eV": {"rev-vdW-DF2": [-1.57, -2.08, -2.36, -2.6], "r²SCAN+rVV10": [-1.84, -2.34, -2.62, -2.87], "optB88-vdW": [-1.74, -2.24, -2.52, -2.77], "RPBE": [-3.2, -3.71, -3.99, -4.23]}, "agreement": "The functionals agree on the sign at 300 °C, where they differ by up to 1.63 eV, or 57% of its mean size.", "by_other_methods": {"about": "Enthalpy at 298 K, partly from measurement. The gases and the solid's free atoms are in each method, in Gaussians, with rev-vdW-DF2's vibrations. The atoms condense by their elements' measured enthalpies of sublimation (CRC Handbook, 2000), and a compound forms from its elements in rev-vdW-DF2. It has no spin–orbit coupling, whose lowering of a heavy atom would put deposition further downhill. No rate or simulation uses it. Against the tabulated enthalpies of 12 reductions of gaseous halides and oxides by H₂, the mean absolute error was 0.46 eV (20% of the mean size) in ωB97M-V, 0.55 (23%) in ωB97M(2) and 0.35 (15%) in CCSD(T). So ωB97M-V missed our pass mark (0.5 eV and 15%). On the 26 reactions by which the slabs' methods were checked, the mean absolute error was 0.72 eV (21% of the mean size) in ωB97M-V, 0.85 (25%) in ωB97M(2) and 0.32 (9.4%) in CCSD(T). On the 3 that burn ligands, the mean absolute error was 1.68 eV (2.7% of the mean size) in ωB97M-V, 1.68 (2.7%) in ωB97M(2) and 0.32 (2.1%) in CCSD(T) (on the 1 that gave a value). No scored case had Rh or Ir.", "enthalpy_at_25_°C_eV": {"CCSD(T)": -1.06, "ωB97M-V": -1.56, "ωB97M(2)": -0.66}}}, "doses": [{"dose": "Ru(EtCp)(dmpd)", "sum": "Ru(EtCp)(dmpd)(g) + 10/3 CCHCHC* + CCHC* → Ru(s) + 13/3 CCHCHC(C)CHC* + 22/3 H2(g)", "steps": [{"step": "Ru(EtCp)(dmpd)(g) → Ru(EtCp)(dmpd)*", "rev-vdW-DF2": [-1.49, 0.0, 3.7, 3.6, 3.6], "r²SCAN+rVV10": [-1.93, 0.0, 3.7, 3.6, 3.6], "optB88-vdW": [-1.49, 0.0, 3.7, 3.6, 3.6], "RPBE": [0.62, 0.62, -7.1, -5.9, -5.0]}, {"step": "Ru(EtCp)(dmpd)* → Ru(CH3C(CH)CHC(CH2)CH3)(EtCp)* + H*", "rev-vdW-DF2": [-2.95, 0.38, 10.8, 11.2, 11.5], "r²SCAN+rVV10": [-3.11, 0.36, 11.1, 11.4, 11.6], "optB88-vdW": [-2.75, 0.55, 9.0, 9.7, 10.2], "RPBE": [-1.98, 1.07, 3.5, 5.1, 6.3], "bonds_at_the_saddle": "C–H 1.45 Å", "log10_prefactor": 14.5}, {"step": "Ru(CH3C(CH)CHC(CH2)CH3)(EtCp)* → Ru(EtCp)* + CH3C(CH)CHC(CH2)CH3*", "rev-vdW-DF2": [-0.31, 0.37, 9.3, 9.9, 10.4], "r²SCAN+rVV10": [-0.4, 0.34, 9.7, 10.2, 10.6], "optB88-vdW": [-0.29, 0.43, 8.7, 9.4, 9.9], "RPBE": [-0.49, 0.33, 9.8, 10.3, 10.7], "bonds_at_the_saddle": "Ru–C 2.72 Å", "log10_prefactor": 13.2}, {"step": "Ru(EtCp)* → Ru(cyclo[C(CHCH3)CHCHCHCH])* + H*", "rev-vdW-DF2": [-0.16, 0.72, 6.3, 7.3, 8.1], "r²SCAN+rVV10": [-0.23, 0.71, 6.4, 7.4, 8.2], "optB88-vdW": [0.09, 0.83, 5.1, 6.3, 7.2], "RPBE": [0.87, 1.09, 2.3, 4.0, 5.3], "bonds_at_the_saddle": "C–H 1.62 Å", "log10_prefactor": 13.6}, {"step": "Ru(cyclo[C(CHCH3)CHCHCHCH])* → Ru* + cyclo[C(CHCH3)CHCHCHCH]*", "rev-vdW-DF2": [-0.47, 0.45, 7.8, 8.7, 9.4], "r²SCAN+rVV10": [-0.49, 0.44, 8.0, 8.9, 9.5], "optB88-vdW": [-0.51, 0.43, 8.1, 8.9, 9.6], "RPBE": [-0.56, 0.45, 7.9, 8.8, 9.4], "bonds_at_the_saddle": "Ru–C 2.54 Å", "log10_prefactor": 12.7}, {"step": "CH3C(CH)CHC(CH2)CH3* → CH3C(C)CHC(CH2)CH3* + H*", "rev-vdW-DF2": [-0.42, 0.18, 12.1, 12.3, 12.5], "r²SCAN+rVV10": [-0.47, 0.18, 12.1, 12.4, 12.5], "optB88-vdW": [-0.4, 0.21, 11.8, 12.1, 12.3], "RPBE": [-0.41, 0.2, 11.9, 12.2, 12.4], "bonds_at_the_saddle": "C–H 1.56 Å", "log10_prefactor": 13.9}, {"step": "CH3C(C)CHC(CH2)CH3* → CH3C(C)CHC(CH)CH3* + H*", "rev-vdW-DF2": [-0.51, 0.31, 10.9, 11.3, 11.6], "r²SCAN+rVV10": [-0.6, 0.26, 11.5, 11.8, 12.0], "optB88-vdW": [-0.42, 0.4, 10.0, 10.6, 11.0], "RPBE": [-0.48, 0.34, 10.6, 11.1, 11.4], "bonds_at_the_saddle": "C–H 1.48 Å", "log10_prefactor": 14.0}, {"step": "CH3C(C)CHC(CH)CH3* → CH3C(C)CHC(C)CH3* + H*", "rev-vdW-DF2": [-0.4, 0.16, 12.3, 12.5, 12.6], "r²SCAN+rVV10": [-0.44, 0.16, 12.4, 12.6, 12.7], "optB88-vdW": [-0.39, 0.19, 12.1, 12.3, 12.5], "RPBE": [-0.4, 0.17, 12.2, 12.4, 12.6], "bonds_at_the_saddle": "C–H 1.56 Å", "log10_prefactor": 13.9}, {"step": "cyclo[C(CHCH3)CHCHCHCH]* → cyclo[C(CHCH2)CHCHCHCH]* + H*", "rev-vdW-DF2": [-0.41, 0.56, 8.0, 8.8, 9.4], "r²SCAN+rVV10": [-0.52, 0.54, 8.2, 9.0, 9.6], "optB88-vdW": [-0.26, 0.66, 6.9, 7.9, 8.7], "RPBE": [-0.18, 0.69, 6.5, 7.6, 8.4], "bonds_at_the_saddle": "C–H 1.38 Å", "log10_prefactor": 13.7}, {"step": "cyclo[C(CHCH2)CHCHCHCH]* → cyclo[C(CHCH)CHCHCHCH]* + H*", "rev-vdW-DF2": [-0.18, 0.42, 9.8, 10.3, 10.7], "r²SCAN+rVV10": [-0.22, 0.42, 9.8, 10.4, 10.8], "optB88-vdW": [-0.1, 0.49, 9.0, 9.7, 10.2], "RPBE": [-0.09, 0.5, 8.9, 9.6, 10.1], "bonds_at_the_saddle": "C–H 1.59 Å", "log10_prefactor": 14.0}, {"step": "CH3C(C)CHC(C)CH3* → CH3C(C)CH* + CH3CC*", "rev-vdW-DF2": [0.49, 1.47, -1.6, 1.1, 2.9], "r²SCAN+rVV10": [0.43, 1.51, -2.0, 0.7, 2.6], "optB88-vdW": [0.57, 1.55, -2.4, 0.4, 2.4], "RPBE": [0.4, 1.47, -1.5, 1.1, 2.9], "bonds_at_the_saddle": "C–C 2.09 Å", "log10_prefactor": 14.0}, {"step": "cyclo[C(CHCH)CHCHCHCH]* → cyclo[C(CHC)CHCHCHCH]* + H*", "rev-vdW-DF2": [-0.24, 0.36, 10.5, 11.0, 11.4], "r²SCAN+rVV10": [-0.29, 0.35, 10.5, 11.0, 11.4], "optB88-vdW": [-0.18, 0.4, 10.0, 10.6, 11.0], "RPBE": [-0.21, 0.38, 10.2, 10.8, 11.2], "bonds_at_the_saddle": "C–H 1.61 Å", "log10_prefactor": 14.1}, {"step": "cyclo[C(CHC)CHCHCHCH]* → CHCHCHC(CH)CHC*", "rev-vdW-DF2": [0.29, 0.95, 3.1, 4.8, 6.0], "r²SCAN+rVV10": [0.22, 1.0, 2.5, 4.3, 5.5], "optB88-vdW": [0.44, 1.01, 2.5, 4.2, 5.5], "RPBE": [0.43, 1.0, 2.5, 4.3, 5.5], "bonds_at_the_saddle": "C–C 1.99 Å", "log10_prefactor": 13.1}, {"step": "CHCHCHC(CH)CHC* → CCHCHC(CH)CHC* + H*", "rev-vdW-DF2": [-0.34, 0.25, 11.5, 11.8, 12.1], "r²SCAN+rVV10": [-0.38, 0.25, 11.5, 11.8, 12.1], "optB88-vdW": [-0.31, 0.27, 11.2, 11.6, 11.9], "RPBE": [-0.33, 0.25, 11.4, 11.8, 12.0], "bonds_at_the_saddle": "C–H 1.60 Å", "log10_prefactor": 14.0}, {"step": "CCHCHC(CH)CHC* → CCHCHC(C)CHC* + H*", "rev-vdW-DF2": [-0.23, 0.34, 10.6, 11.2, 11.6], "r²SCAN+rVV10": [-0.27, 0.39, 10.1, 10.7, 11.2], "optB88-vdW": [-0.18, 0.29, 11.2, 11.6, 12.0], "RPBE": [-0.19, 0.18, 12.4, 12.6, 12.8], "bonds_at_the_saddle": "C–H 1.61 Å", "log10_prefactor": 14.2}, {"step": "CH3C(C)CH* → CH3C(C)C* + H*", "rev-vdW-DF2": [0.07, 0.63, 7.6, 8.6, 9.3], "r²SCAN+rVV10": [0.05, 0.65, 7.5, 8.5, 9.2], "optB88-vdW": [0.16, 0.71, 6.8, 7.9, 8.7], "RPBE": [0.14, 0.7, 6.9, 8.0, 8.7], "bonds_at_the_saddle": "C–H 1.66 Å", "log10_prefactor": 14.2}, {"step": "CH3C(C)C* → CH3CC* + C*", "rev-vdW-DF2": [-0.26, 0.82, 5.0, 6.5, 7.6], "r²SCAN+rVV10": [-0.4, 0.82, 5.1, 6.6, 7.6], "optB88-vdW": [-0.23, 0.82, 5.0, 6.5, 7.6], "RPBE": [-0.21, 0.84, 4.9, 6.4, 7.5], "bonds_at_the_saddle": "C–C 2.05 Å", "log10_prefactor": 13.8}, {"step": "CH3CC* → CH3C* + C*", "times": "2", "rev-vdW-DF2": [-0.33, 0.95, 3.1, 4.8, 6.0], "r²SCAN+rVV10": [-0.43, 0.98, 2.9, 4.6, 5.9], "optB88-vdW": [-0.35, 0.95, 3.2, 4.9, 6.1], "RPBE": [-0.28, 0.96, 3.0, 4.7, 5.9], "bonds_at_the_saddle": "C–C 2.07 Å", "log10_prefactor": 13.2}, {"step": "CCHC* → CHC* + C*", "rev-vdW-DF2": [-0.33, 0.91, 4.3, 5.9, 7.1], "r²SCAN+rVV10": [-0.47, 0.86, 4.7, 6.3, 7.4], "optB88-vdW": [-0.3, 0.95, 3.9, 5.6, 6.8], "RPBE": [-0.27, 0.96, 3.7, 5.5, 6.7], "bonds_at_the_saddle": "C–C 1.90 Å", "log10_prefactor": 13.9}, {"step": "CH3C* → CH2C* + H*", "times": "2", "rev-vdW-DF2": [-0.1, 0.47, 8.3, 8.9, 9.4], "r²SCAN+rVV10": [-0.18, 0.42, 8.8, 9.3, 9.8], "optB88-vdW": [-0.01, 0.56, 7.3, 8.1, 8.7], "RPBE": [0.08, 0.64, 6.5, 7.5, 8.2], "bonds_at_the_saddle": "C–H 1.61 Å", "log10_prefactor": 13.1}, {"step": "CH2C* → CHC* + H*", "times": "2", "rev-vdW-DF2": [-0.1, 0.81, 6.2, 7.5, 8.4], "r²SCAN+rVV10": [-0.18, 0.77, 6.6, 7.8, 8.7], "optB88-vdW": [0.03, 0.94, 4.8, 6.3, 7.4], "RPBE": [0.05, 0.93, 4.9, 6.4, 7.4], "bonds_at_the_saddle": "C–H 1.48 Å", "log10_prefactor": 14.6}, {"step": "C* + H* → CH*", "times": "1/3", "rev-vdW-DF2": [-0.05, 0.79, 4.9, 6.4, 7.5], "r²SCAN+rVV10": [0.04, 0.86, 4.2, 5.8, 7.0], "optB88-vdW": [-0.11, 0.79, 5.0, 6.4, 7.5], "RPBE": [-0.12, 0.78, 5.1, 6.6, 7.6], "bonds_at_the_saddle": "C–H 1.62 Å", "log10_prefactor": 13.4}, {"step": "CH* + C* → CHC*", "times": "1/3", "rev-vdW-DF2": [0.3, 1.35, -1.4, 1.1, 2.9], "r²SCAN+rVV10": [0.41, 1.48, -2.8, 0.0, 1.9], "optB88-vdW": [0.32, 1.36, -1.5, 1.1, 2.8], "RPBE": [0.26, 1.31, -0.9, 1.5, 3.2], "bonds_at_the_saddle": "C–C 2.12 Å", "log10_prefactor": 13.0}, {"step": "CCHCHC* + CHC* → CCHCHCCHC*", "times": "10/3", "rev-vdW-DF2": [0.03, 1.13, 0.9, 3.0, 4.5], "r²SCAN+rVV10": [0.11, 1.23, -0.1, 2.2, 3.8], "optB88-vdW": [-0.01, 1.15, 0.8, 2.9, 4.4], "RPBE": [0.05, 1.18, 0.4, 2.6, 4.2], "bonds_at_the_saddle": "C–C 1.89 Å", "log10_prefactor": 13.0}, {"step": "CCHCHCCHC* + C* → CCHCHC(C)CHC*", "times": "10/3", "rev-vdW-DF2": [0.17, 1.16, 0.6, 2.7, 4.3], "r²SCAN+rVV10": [0.28, 1.32, -1.2, 1.3, 3.0], "optB88-vdW": [0.17, 1.07, 1.5, 3.5, 4.9], "RPBE": [0.19, 1.01, 2.1, 4.0, 5.3], "bonds_at_the_saddle": "C–C 2.16 Å", "log10_prefactor": 12.9}, {"step": "2 H* → H2*, with no saddle by assumption", "times": "22/3", "note": "Many starts of H2* fell apart as they relaxed on the learned potential PET-MAD, so the simulation lets it split and rejoin with no saddle, beside any path that has one. DFT didn't test that.", "reaction_energy_eV": {"rev-vdW-DF2": 0.71, "r²SCAN+rVV10": 0.77, "optB88-vdW": 0.67, "RPBE": 0.66}}, {"step": "H2* → H2(g)", "times": "22/3", "rev-vdW-DF2": [0.52, 0.52, 9.1, 9.9, 10.5], "r²SCAN+rVV10": [0.69, 0.69, 7.3, 8.5, 9.3], "optB88-vdW": [0.44, 0.44, 9.9, 10.6, 11.1], "RPBE": [0.28, 0.28, 11.6, 12.0, 12.3], "log10_prefactor": 14.5}, {"step": "Ru* → Ru(s)", "reaction_energy_eV": {"rev-vdW-DF2": -1.34, "r²SCAN+rVV10": -1.37, "optB88-vdW": -1.26, "RPBE": -1.24}}]}, {"dose": "H2", "sum": "13/3 CCHCHC(C)CHC* + 44/3 H2(g) → 10/3 CCHCHC* + 16/3 C2H4(g) + CCHC* + 10/3 CH4(g)", "steps": [{"step": "H2(g) → H2*", "times": "44/3", "rev-vdW-DF2": [-0.52, 0.0, 5.8, 5.7, 5.7], "r²SCAN+rVV10": [-0.69, 0.0, 5.8, 5.7, 5.7], "optB88-vdW": [-0.44, 0.0, 5.8, 5.7, 5.7], "RPBE": [-0.28, 0.0, 5.8, 5.7, 5.7]}, {"step": "H2* → 2 H*, with no saddle by assumption", "times": "44/3", "note": "Many starts of H2* fell apart as they relaxed on the learned potential PET-MAD, so the simulation lets it split and rejoin with no saddle, beside any path that has one. DFT didn't test that.", "reaction_energy_eV": {"rev-vdW-DF2": -0.71, "r²SCAN+rVV10": -0.77, "optB88-vdW": -0.67, "RPBE": -0.66}}, {"step": "CCHCHC(C)CHC* + H* → CCHCHC(CH)CHC*", "times": "13/3", "rev-vdW-DF2": [0.23, 0.57, 7.3, 8.4, 9.2], "r²SCAN+rVV10": [0.27, 0.66, 6.3, 7.6, 8.6], "optB88-vdW": [0.18, 0.47, 8.4, 9.3, 10.0], "RPBE": [0.19, 0.37, 9.4, 10.2, 10.7], "bonds_at_the_saddle": "C–H 1.61 Å", "log10_prefactor": 13.5}, {"step": "CCHCHC(CH)CHC* → CCHCHCCHC* + CH*", "times": "13/3", "rev-vdW-DF2": [-0.44, 0.61, 7.0, 8.1, 9.0], "r²SCAN+rVV10": [-0.51, 0.71, 5.9, 7.2, 8.2], "optB88-vdW": [-0.47, 0.52, 8.0, 8.9, 9.6], "RPBE": [-0.5, 0.42, 9.0, 9.8, 10.4], "bonds_at_the_saddle": "C–C 1.93 Å", "log10_prefactor": 13.5}, {"step": "CCHCHCCHC* → CCHCHC* + CHC*", "times": "13/3", "rev-vdW-DF2": [-0.03, 1.11, 2.3, 4.3, 5.7], "r²SCAN+rVV10": [-0.11, 1.12, 2.2, 4.2, 5.6], "optB88-vdW": [0.01, 1.16, 1.7, 3.8, 5.3], "RPBE": [-0.05, 1.13, 2.1, 4.1, 5.6], "bonds_at_the_saddle": "C–C 1.89 Å", "log10_prefactor": 14.0}, {"step": "CCHCHC* → CHCHC* + C*", "rev-vdW-DF2": [0.28, 1.3, -0.4, 1.9, 3.6], "r²SCAN+rVV10": [0.14, 1.3, -0.4, 2.0, 3.6], "optB88-vdW": [0.3, 1.33, -0.7, 1.7, 3.4], "RPBE": [0.34, 1.35, -1.0, 1.5, 3.2], "bonds_at_the_saddle": "C–C 2.00 Å", "log10_prefactor": 13.4}, {"step": "CHCHC* → CCHC* + H*", "rev-vdW-DF2": [0.09, 0.65, 7.6, 8.6, 9.3], "r²SCAN+rVV10": [0.06, 0.66, 7.5, 8.5, 9.2], "optB88-vdW": [0.17, 0.73, 6.7, 7.9, 8.7], "RPBE": [0.14, 0.7, 7.0, 8.1, 8.9], "bonds_at_the_saddle": "C–H 1.67 Å", "log10_prefactor": 14.3}, {"step": "CH* + H* → CH2*", "times": "10/3", "rev-vdW-DF2": [0.59, 0.66, 6.1, 7.4, 8.2], "r²SCAN+rVV10": [0.65, 0.71, 5.5, 6.9, 7.8], "optB88-vdW": [0.57, 0.66, 6.1, 7.4, 8.2], "RPBE": [0.55, 0.62, 6.5, 7.7, 8.5], "bonds_at_the_saddle": "C–H 1.50 Å", "log10_prefactor": 13.1}, {"step": "CH2* + H* → CH3*", "times": "10/3", "rev-vdW-DF2": [0.19, 0.63, 6.2, 7.4, 8.3], "r²SCAN+rVV10": [0.24, 0.67, 5.7, 7.0, 7.9], "optB88-vdW": [0.13, 0.62, 6.3, 7.5, 8.4], "RPBE": [0.12, 0.6, 6.5, 7.7, 8.5], "bonds_at_the_saddle": "C–H 1.59 Å", "log10_prefactor": 12.9}, {"step": "CH3* + H* → CH4*", "times": "10/3", "rev-vdW-DF2": [0.52, 1.16, 1.8, 4.1, 5.7], "r²SCAN+rVV10": [0.67, 1.28, 0.6, 3.1, 4.8], "optB88-vdW": [0.31, 1.06, 2.9, 5.0, 6.5], "RPBE": [-0.01, 0.96, 4.0, 5.9, 7.2], "bonds_at_the_saddle": "C–H 1.56 Å", "log10_prefactor": 14.3}, {"step": "CH4* → CH4(g)", "times": "10/3", "rev-vdW-DF2": [0.13, 0.13, 11.4, 11.4, 11.4], "r²SCAN+rVV10": [0.18, 0.18, 10.8, 10.9, 11.0], "optB88-vdW": [0.16, 0.16, 10.9, 11.1, 11.1], "RPBE": [-0.11, 0.0, 13.0, 13.1, 13.1], "log10_prefactor": 12.5}, {"step": "CH* + C* → CHC*", "values": "as above"}, {"step": "CHC* + H* → CH2C*", "times": "16/3", "rev-vdW-DF2": [0.1, 0.9, 3.8, 5.4, 6.6], "r²SCAN+rVV10": [0.18, 0.94, 3.3, 5.1, 6.3], "optB88-vdW": [-0.03, 0.91, 3.7, 5.4, 6.6], "RPBE": [-0.05, 0.89, 3.9, 5.6, 6.8], "bonds_at_the_saddle": "C–H 1.48 Å", "log10_prefactor": 13.4}, {"step": "CH2C* + H* → CH2CH*", "times": "16/3", "rev-vdW-DF2": [0.52, 0.62, 6.5, 7.7, 8.5], "r²SCAN+rVV10": [0.57, 0.66, 6.1, 7.3, 8.2], "optB88-vdW": [0.5, 0.62, 6.5, 7.7, 8.5], "RPBE": [0.49, 0.6, 6.7, 7.8, 8.6], "bonds_at_the_saddle": "C–H 1.52 Å", "log10_prefactor": 13.1}, {"step": "CH2CH* + H* → C2H4*", "times": "16/3", "rev-vdW-DF2": [0.31, 0.59, 6.7, 7.9, 8.7], "r²SCAN+rVV10": [0.35, 0.62, 6.4, 7.6, 8.4], "optB88-vdW": [0.27, 0.59, 6.7, 7.9, 8.7], "RPBE": [0.28, 0.58, 6.8, 8.0, 8.7], "bonds_at_the_saddle": "C–H 1.57 Å", "log10_prefactor": 13.1}, {"step": "C2H4* → C2H4(g)", "times": "16/3", "rev-vdW-DF2": [1.45, 1.45, 1.4, 4.1, 6.0], "r²SCAN+rVV10": [1.72, 1.72, -1.5, 1.7, 3.9], "optB88-vdW": [1.28, 1.28, 3.3, 5.6, 7.3], "RPBE": [0.53, 0.53, 11.2, 12.2, 12.9], "log10_prefactor": 16.9}]}]}, "competing_reactions": {"fastest_steps_of_each_reactant_and_ligand": {"Ru(EtCp)(dmpd)*": [{"step": "Ru(EtCp)(dmpd)* → Ru(CH3C(CH)CHC(CH2)CH3)(EtCp)* + H*", "values": "as above"}, {"step": "Ru(EtCp)(dmpd)* → Ru(cyclo[C(CHCH3)CHCHCHCH])(dmpd)* + H*", "rev-vdW-DF2": [-2.78, 0.31, 10.2, 10.6, 10.9], "r²SCAN+rVV10": [-3.01, 0.33, 9.9, 10.4, 10.7], "optB88-vdW": [-2.47, 0.43, 8.9, 9.5, 10.0], "RPBE": [-1.11, 0.55, 7.6, 8.4, 9.1], "bonds_at_the_saddle": "C–H 1.43 Å", "log10_prefactor": 13.3}, {"step": "Ru(EtCp)(dmpd)* → Ru(EtCp)* + dmpd*", "note": "Its top isn't a converged saddle, but is held where a learned potential's was.", "rev-vdW-DF2": [-2.82, 0.77, 5.0, 6.3, 7.2], "r²SCAN+rVV10": [-3.05, 0.83, 4.3, 5.8, 6.8], "optB88-vdW": [-2.63, 0.8, 4.6, 6.0, 7.0], "RPBE": [-2.04, 0.89, 3.7, 5.3, 6.3], "log10_prefactor": 13.1}, {"step": "Ru(EtCp)(dmpd)* → Ru(EtCp)(dmpd)(g)", "rev-vdW-DF2": [1.49, 1.49, 1.3, 4.0, 6.0], "r²SCAN+rVV10": [1.93, 1.93, -3.4, 0.2, 2.7], "optB88-vdW": [1.49, 1.49, 1.3, 4.0, 6.0], "RPBE": [-0.62, 0.0, 13.0, 13.1, 13.1], "log10_prefactor": 17.2}], "HI*": [{"step": "HI* → H* + I*", "note": "Its top isn't a converged saddle, but is held where a learned potential's was.", "rev-vdW-DF2": [-2.42, 0.0, 12.5, 12.5, 12.5], "r²SCAN+rVV10": [-2.64, 0.0, 12.5, 12.5, 12.5], "optB88-vdW": [-2.32, 0.0, 12.4, 12.4, 12.4], "RPBE": [-2.24, 0.02, 12.3, 12.3, 12.3], "log10_prefactor": 12.5}, {"step": "HI* → HI(g)", "rev-vdW-DF2": [0.78, 0.78, 6.7, 8.0, 8.9], "r²SCAN+rVV10": [0.9, 0.9, 5.5, 7.0, 8.1], "optB88-vdW": [0.77, 0.77, 6.8, 8.1, 9.0], "RPBE": [0.17, 0.17, 13.0, 13.1, 13.1], "log10_prefactor": 14.9}], "H2*": [{"step": "H2* → 2 H*", "rev-vdW-DF2": [-0.71, 0.04, 13.0, 13.1, 13.1], "r²SCAN+rVV10": [-0.77, 0.02, 13.0, 13.1, 13.1], "optB88-vdW": [-0.67, 0.05, 13.0, 13.1, 13.1], "RPBE": [-0.66, 0.04, 13.0, 13.1, 13.1], "bonds_at_the_saddle": "H–H 1.18 Å", "log10_prefactor": 13.4}, {"step": "H2* → H2(g)", "values": "as above"}], "dmpd*": [{"step": "dmpd* → CH3C(CH)CHC(CH2)CH3* + H*", "rev-vdW-DF2": [-0.44, 0.32, 10.8, 11.2, 11.5], "r²SCAN+rVV10": [-0.46, 0.3, 11.1, 11.5, 11.7], "optB88-vdW": [-0.41, 0.39, 10.1, 10.6, 11.0], "RPBE": [-0.43, 0.35, 10.5, 11.0, 11.3], "bonds_at_the_saddle": "C–H 1.56 Å", "log10_prefactor": 14.1}], "(EtCp)*": [{"step": "(EtCp)* → cyclo[C(CHCH3)CHCHCHCH]* + H*", "rev-vdW-DF2": [-0.63, 0.17, 12.1, 12.3, 12.4], "r²SCAN+rVV10": [-0.68, 0.17, 12.1, 12.2, 12.4], "optB88-vdW": [-0.57, 0.24, 11.4, 11.7, 11.9], "RPBE": [-0.48, 0.24, 11.3, 11.6, 11.8], "bonds_at_the_saddle": "C–H 1.46 Å", "log10_prefactor": 13.7}]}, "the_precursor_alone": {"about": "One dose and purge of the precursor on the clean face at 400 °C, in rev-vdW-DF2's simulation.", "gases_given_off_less_taken_up_per_nm2": {"H2(g)": 9.0, "Ru(EtCp)(dmpd)(g)": -1.3}, "left_on_each_nm2": {"CCHCHC*": 2.2, "CCHCHC(C)CHC*": 1.1, "CCHC*": 0.38, "CCHCHCCHC*": 0.095}, "one_of_its_routes": "Ru(EtCp)(dmpd)(g) → Ru(s) + CCHCHC(C)CHC* + CCHCHC* + CCHC* + 7 H2(g)", "steps": [{"step": "Ru(EtCp)(dmpd)(g) → Ru(EtCp)(dmpd)*", "values": "as above"}, {"step": "Ru(EtCp)(dmpd)* → Ru(CH3C(CH)CHC(CH2)CH3)(EtCp)* + H*", "values": "as above"}, {"step": "Ru(CH3C(CH)CHC(CH2)CH3)(EtCp)* → Ru(EtCp)* + CH3C(CH)CHC(CH2)CH3*", "values": "as above"}, {"step": "Ru(EtCp)* → Ru(cyclo[C(CHCH3)CHCHCHCH])* + H*", "values": "as above"}, {"step": "Ru(cyclo[C(CHCH3)CHCHCHCH])* → Ru* + cyclo[C(CHCH3)CHCHCHCH]*", "values": "as above"}, {"step": "CH3C(CH)CHC(CH2)CH3* → CH3C(C)CHC(CH2)CH3* + H*", "values": "as above"}, {"step": "CH3C(C)CHC(CH2)CH3* → CH3C(C)CHC(CH)CH3* + H*", "values": "as above"}, {"step": "CH3C(C)CHC(CH)CH3* → CH3C(C)CHC(C)CH3* + H*", "values": "as above"}, {"step": "cyclo[C(CHCH3)CHCHCHCH]* → cyclo[C(CHCH2)CHCHCHCH]* + H*", "values": "as above"}, {"step": "cyclo[C(CHCH2)CHCHCHCH]* → cyclo[C(CHCH)CHCHCHCH]* + H*", "values": "as above"}, {"step": "CH3C(C)CHC(C)CH3* → CH3C(C)CH* + CH3CC*", "values": "as above"}, {"step": "cyclo[C(CHCH)CHCHCHCH]* → cyclo[C(CHC)CHCHCHCH]* + H*", "values": "as above"}, {"step": "cyclo[C(CHC)CHCHCHCH]* → CHCHCHC(CH)CHC*", "values": "as above"}, {"step": "CHCHCHC(CH)CHC* → CCHCHC(CH)CHC* + H*", "values": "as above"}, {"step": "CCHCHC(CH)CHC* → CCHCHC(C)CHC* + H*", "values": "as above"}, {"step": "CH3C(C)CH* → CH3C(C)C* + H*", "values": "as above"}, {"step": "CH3C(C)C* → CH3CC* + C*", "values": "as above"}, {"step": "CH3CC* → CH3C* + C*", "times": "2", "values": "as above"}, {"step": "CH3C* → CH2C* + H*", "times": "2", "values": "as above"}, {"step": "CH2C* → CHC* + H*", "times": "2", "values": "as above"}, {"step": "CHC* + C* → CCHC*", "times": "2", "rev-vdW-DF2": [0.33, 1.23, 0.0, 2.3, 3.9], "r²SCAN+rVV10": [0.47, 1.34, -1.1, 1.4, 3.1], "optB88-vdW": [0.3, 1.25, -0.1, 2.2, 3.8], "RPBE": [0.27, 1.23, 0.1, 2.3, 3.9], "bonds_at_the_saddle": "C–C 1.90 Å", "log10_prefactor": 13.1}, {"step": "CCHC* + H* → CHCHC*", "rev-vdW-DF2": [-0.09, 0.56, 7.3, 8.3, 9.1], "r²SCAN+rVV10": [-0.06, 0.6, 6.9, 8.0, 8.8], "optB88-vdW": [-0.17, 0.56, 7.3, 8.4, 9.1], "RPBE": [-0.14, 0.56, 7.3, 8.4, 9.1], "bonds_at_the_saddle": "C–H 1.67 Å", "log10_prefactor": 13.3}, {"step": "CHCHC* + C* → CCHCHC*", "rev-vdW-DF2": [-0.28, 1.02, 2.0, 3.9, 5.3], "r²SCAN+rVV10": [-0.14, 1.16, 0.5, 2.7, 4.2], "optB88-vdW": [-0.3, 1.04, 1.8, 3.8, 5.1], "RPBE": [-0.34, 1.01, 2.1, 4.0, 5.4], "bonds_at_the_saddle": "C–C 2.00 Å", "log10_prefactor": 12.9}, {"step": "2 H* → H2*, with no saddle by assumption", "times": "7", "values": "as above"}, {"step": "H2* → H2(g)", "times": "7", "values": "as above"}, {"step": "Ru* → Ru(s)", "values": "as above"}]}, "by_thermodynamics": {"about": "Each reactant's most favourable overall reaction by itself or with the film, whatever its rate, among the calculated solids and this network's gases, by rev-vdW-DF2's free energy at 300 °C.", "Ru(EtCp)(dmpd)": {"reaction": "Ru(EtCp)(dmpd)(g) → Ru(s) + 9 C(s) + 5 CH4(g)", "electronic energy, and free energy at 200, 300 and 400 °C with each gas at 1 bar, in eV": {"rev-vdW-DF2": [-5.27, -7.92, -8.41, -8.88], "r²SCAN+rVV10": [-5.35, -8.01, -8.5, -8.97], "optB88-vdW": [-5.42, -8.07, -8.56, -9.03], "RPBE": [-4.61, -7.27, -7.76, -8.23]}, "agreement": "The functionals agree on the sign at 300 °C, where they differ by up to 0.80 eV, or 10% of its mean size."}, "HI": "none", "H2": "none"}, "decomposition_in_the_gas": {"method": "Single points in Gaussian bases in our DFT code, on PBE0-D3(BJ) structures, for the single steps that a search with the learned potential OrbMol-v2 found likeliest. Saddles have transition-state theory's rates, and bonds that break without one a ceiling, from rejoining at every collision. The rates are for 10 Pa of the vapour in 100 Pa of N2, and are forward ones alone, so less is lost where the products rejoin. Surfaces, chains and routes of several steps aren't counted, and can be far faster. Against 5 measured rates of silanes' and aluminium alkyls' eliminations at high pressure, the rates were off by a mean factor of 18.1 in ωB97M-V, 19.8 in PBE0-D3(BJ) and 86.0 in r²SCAN-D4. As free-energy barriers, in ωB97M-V, 8 differences between them of over 0.2 eV (0.68 on average) were 29% off, and 100% had the right sign. So ωB97M-V missed our pass mark (tenfold, with differences under 50% off and 85% right in sign). No transition metal's rate was checked, nor the slowing at low pressure. These rates aren't in the simulation.", "Ru(EtCp)(dmpd)": {"fastest_at_400_°C": "Ru(EtCp)(dmpd) → Ru(cyclo[C(CH2)CHCHCHCH])(dmpd) + CH3", "log10 of a ceiling on the calculated channels' forward rate per second at 200, 300 and 400 °C": {"ωB97M-V": [-18.6, -11.9, -7.2], "PBE0-D3(BJ)": [-16.9, -10.5, -6.0], "r²SCAN-D4": [-13.4, -7.6, -3.6], "ωB97M(2)": [-18.8, -12.1, -7.4]}}, "HI": {"fastest_at_400_°C": "HI → H + I", "log10 of a ceiling on the calculated channels' forward rate per second at 200, 300 and 400 °C": {"ωB97M-V": [-24.1, -18.8, -15.0], "PBE0-D3(BJ)": [-24.3, -18.9, -15.1], "r²SCAN-D4": [-24.6, -19.2, -15.3], "ωB97M(2)": [-24.9, -19.4, -15.6], "CCSD(T)": [-25.1, -19.6, -15.7]}}, "H2": {"fastest_at_400_°C": "H2 → 2 H", "log10 of a ceiling on the calculated channels' forward rate per second at 200, 300 and 400 °C": {"ωB97M-V": [-39.8, -31.6, -25.8], "PBE0-D3(BJ)": [-38.0, -30.1, -24.5], "r²SCAN-D4": [-39.4, -31.3, -25.6], "ωB97M(2)": [-39.8, -31.6, -25.8], "CCSD(T)": [-40.2, -31.9, -26.1]}}}}, "simulated_growth": {"about": "Simulated every 25 °C. Growth is the metal's atoms a nm² in the last cycle, and counts from 0.15. It's unlimited, as in chemical vapour deposition, if it's over 30 or if a dose of the precursor by itself still deposits over a quarter as much after 200 to 1,900 s of it, on the shared steps, which lack any traps or routes that this cycle's add. That deposit may then still be changing, by tenfold or more. What one reactant deposits otherwise is named at about that share, and etching is a net loss of the metal. Such rates assume an endless supply of gas. Self-limited growth needn't be saturated, since the cycle may clear the residues that stop a reactant by itself. A window is where growth is self-limited, the metal's share of the deposit is within 9 at.% of the film's, the precursor doesn't go on depositing with its residues, and no foreign solid is named. One is named only if it's favoured at the end of every dose (in unlimited growth, of the precursor's), among the elements and the incomplete set of compounds, nearly all binary, that were calculated. The face also has to hold over one atom a nm² of each of its foreign elements, even if only in whole ligands, so a solid may be favoured within a window too. Of several, the one that gains most for each of its atoms is named, though another may be more stable. All four functionals put every checked deposition from a halide, a carbonyl or RuO4 too far uphill, by about half of its enthalpy's mean size, so a lack of growth, or etching, may be false even where they agree.", "doubt": "The precursor's carbon has no sink in the model's main runs, so any that stays shuts the face, and limits the growth by assumption. A lack of deposition by the precursor alone, or a window's upper end, is therefore no sign that it's stable. In the other limit, if its carbon can also become graphite with no barrier, which may be too easy, the precursor alone first goes on depositing at 250 °C in rev-vdW-DF2. Only bare C atoms and chains become graphite, so any other fragments can jam the face, and delay that by over 100 K.", "rev-vdW-DF2": {"outcomes": {"50 to 400 °C": "no growth of Ru, with solid C favoured", "425 to 650 °C": "self-limited growth, with solid C favoured"}, "°C": [100, 150, 200, 250, 300, 350, 400], "Ru in a cycle": [0, 0.01, 0, 0, 0.012, 0.065, 0.13], "Ru from the precursor alone, with no sink for its carbon": [0, 0, 0, 0, 0, 0, 0], "Ru from the precursor alone, if its residues can form solids, and its carbon graphite, with no barrier": [0, 0, 0, 1.5, 3.6, 25, 530], "C left in broken ligands by its first dose": [20, 20, 20, 19, 19, 19, 19], "at_400_°C_where_the_cycles_give_no_growth": {"left_on_each_nm2": {"I*": 6.8, "CCHCHC*": 2.8, "CCHC*": 0.81, "CCHCHC(C)CHC*": 0.36}, "most_limiting_step": "CH3* + H* → CH4*, in the dose and purge of H2. Its barrier on the bare face is 1.16 eV. Made ten times faster both ways, it raises the growth a few cycles later from 0.13 to 0.81, the most of 31 tried that pile up no residue. Over the last 20 of 200 more cycles the mean growth is 0.81 with that haste, and 0.13 without."}}, "r²SCAN+rVV10": {"outcomes": {"50 to 275 °C": "no growth of Ru, with solid C favoured", "300 to 650 °C": "self-limited growth, with solid C favoured"}, "°C": [100, 150, 200, 250, 300, 350, 400], "Ru in a cycle": [0, 0, 0, 0, 0.48, 0.46, 0.69], "Ru from the precursor alone, with no sink for its carbon": [0, 0, 0, 0, 0, 0, 0], "Ru from the precursor alone, if its residues can form solids, and its carbon graphite, with no barrier": [0, 0, 0, 0, 1.6, 4.0, 42], "still_changing_in_the_last_cycle": "175 °C", "C left in broken ligands by its first dose": [21, 20, 20, 20, 19, 19, 19], "at_275_°C_where_the_cycles_give_no_growth": {"left_on_each_nm2": {"I*": 6.9, "CCHCHC*": 4.0, "C*": 0.2, "CCHC*": 0.073}, "most_limiting_step": "CH3* + H* → CH4*, in the dose and purge of H2. Its barrier on the bare face is 1.28 eV. Made ten times faster both ways, it raises the growth a few cycles later from 0.059 to 1.3, the most of 35 tried that pile up no residue. Over the last 20 of 200 more cycles the mean growth is 1.3 with that haste, and 0.059 without."}}, "optB88-vdW": {"outcomes": {"50 to 375 °C": "no growth of Ru, with solid C favoured", "400 to 650 °C": "self-limited growth, with solid C favoured"}, "°C": [100, 150, 200, 250, 300, 350, 400], "Ru in a cycle": [0, 0, 0, 0, 0.026, 0.093, 0.17], "Ru from the precursor alone, with no sink for its carbon": [0, 0, 0, 0, 0, 0, 0], "Ru from the precursor alone, if its residues can form solids, and its carbon graphite, with no barrier": [0, 0, 0, 1.2, 3.9, 30, 380], "C left in broken ligands by its first dose": [18, 18, 18, 18, 18, 18, 18], "at_375_°C_where_the_cycles_give_no_growth": {"left_on_each_nm2": {"I*": 6.8, "CCHCHC*": 2.8, "C*": 0.48, "CCHC*": 0.44}, "most_limiting_step": "CH3* + H* → CH4*, in the dose and purge of H2. Its barrier on the bare face is 1.06 eV. Made ten times faster both ways, it raises the growth a few cycles later from 0.14 to 0.82, the most of 31 tried that pile up no residue. Over the last 20 of 200 more cycles the mean growth is 0.82 with that haste, and 0.14 without."}}, "RPBE": {"outcomes": {"50 to 650 °C": "no growth of Ru"}, "°C": [100, 150, 200, 250, 300, 350, 400], "Ru in a cycle": [0, 0, 0, 0, 0, 0, 0], "Ru from the precursor alone, with no sink for its carbon": [0, 0, 0, 0, 0, 0, 0], "Ru from the precursor alone, if its residues can form solids, and its carbon graphite, with no barrier": [0, 0, 0, 0, 0, 0, 0], "C left in broken ligands by its first dose": [0, 0, 0, 0, 0, 0, 0], "at_400_°C_where_the_cycles_give_no_growth": {"left_on_each_nm2": {"I*": 4.4}, "most_limiting_step": "Ru(EtCp)(dmpd)* → Ru(cyclo[C(CHCH3)CHCHCHCH])(dmpd)* + H*, in the dose and purge of Ru(EtCp)(dmpd). Its barrier on the bare face is 0.55 eV. Made ten times faster both ways, it raises the growth a few cycles later from 2.3e-08 to 2.2e-07, the most of 37 tried that pile up no residue. Over the last 20 of 200 more cycles the mean growth is 2.2e-07 with that haste, and 2.3e-08 without."}}, "rev-vdW-DF2, if every adsorbate crowds every other": {"50 to 500 °C": "no growth of Ru, with solid C favoured", "525 to 650 °C": "self-limited growth, with solid C favoured"}, "rev-vdW-DF2, if a metal atom can join or leave the film with one halogen, as at a kink": {"50 to 400 °C": "no growth of Ru, with solid C favoured", "425 to 650 °C": "self-limited growth, with solid C favoured"}}, "one_simulated_cycle": {"about": "Cycle 3 of rev-vdW-DF2's simulation at 425 °C, on each nm². Only the largest amounts are given.", "doses": [{"dose": "Ru(EtCp)(dmpd)", "gases_given_off_less_taken_up": {"H2(g)": 1.2, "Ru(EtCp)(dmpd)(g)": -0.19}, "left_after_its_purge": {"I*": 6.6, "CCHCHC*": 1.7, "CCHCHC(C)CHC*": 1.5, "CCHC*": 0.47, "CCHCHCCHC*": 0.075}}, {"dose": "HI", "gases_given_off_less_taken_up": {"HI(g)": -200, "H2(g)": 98, "I2(g)": 97, "I(g)": 2.0}, "left_after_its_purge": {"I*": 6.9, "CCHCHC*": 1.7, "CCHCHC(C)CHC*": 1.5, "CCHC*": 0.46, "CCHCHCCHC*": 0.075}}, {"dose": "H2", "gases_given_off_less_taken_up": {"H2(g)": -2.4, "CH4(g)": 0.77, "C2H4(g)": 0.47, "C2H2(g)": 0.46, "HI(g)": 0.25, "CH3CCH(g)": 0.0099, "I(g)": 0.007}, "left_after_its_purge": {"I*": 6.6, "CCHCHC*": 2.3, "CCHC*": 1.1, "CCHCHC(C)CHC*": 0.4, "C*": 0.36, "CCHCHCCHC*": 0.067}}]}, "simulated_window_up_to_400_°C": {"rev-vdW-DF2": "none", "r²SCAN+rVV10": "none", "optB88-vdW": "none", "RPBE": "none", "agreement": "No functional has one.", "rev-vdW-DF2, if every adsorbate crowds every other": "none", "rev-vdW-DF2, if a metal atom can join or leave the film with one halogen, as at a kink": "none", "self-limited growth, without the window's other conditions": {"rev-vdW-DF2": "none", "r²SCAN+rVV10": "300 to 400 °C", "optB88-vdW": "400 °C", "RPBE": "none"}}}